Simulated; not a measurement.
{"material": "amorphous SiO₂/largely crystalline HfO₂ with an oxide layer of 50% Ba and 50% W", "family": "dipole layers between amorphous silica and largely crystalline hafnia", "design": {"dopant": "Ba", "codopant": "W", "share": 50}, "added_cations_1e14_per_cm2": {"Ba": 3.63, "W": 3.63}, "method": "Learned potentials made this structure. NEP89 quenched the two films, and PET-MAD relaxed them, and then, with every mass set to 25 u, melted the middle of the stack at 5000 K, held it at 3200 K for 4.5 ps, cooled it to 1400 K in 9 ps and then to 100 K, and relaxed it. r²SCAN at 500 eV (PAW, Γ point, dipole correction) then relaxed it for up to 12 steps, towards 0.12 eV/Å. Atoms tagged 0 stayed where the potentials put them, and those tagged 2 moved as one body. The undoped stacks' and crystalline oxides' values were calculated beforehand in the DFT code, with the same PAW files. A threshold shift is the vacuum step of a blank, which is the same stack with a layer of HfO₂, less this stack's.", "check_against_measurements": "This method missed its check: for six elements, differences between mean shifts were 0.32 V off, where 0.25 was allowed and predicting no change gives 0.44. That supports a large change's direction, and not its size. The other quantities are unchecked. No measured shift was compared for Ba. No measured shift was compared for W.", "limits": "There is no silicon channel, gate metal or fixed charge, and the layer was put at the interface by hand. The potentials have no explicit long-range electrostatics. PET-MAD's energies favour large dipoles more than r²SCAN's do, so it probably exaggerates differences between layers. The slab's free faces can set its gap. The melt's height is fixed by an assumed volume for each oxide, which the added thickness mostly repeats.", "note": "This is one small glass. Its step scatters from glass to glass by 0.6 to 1.2 V, depending on the layer, so only the mean of many is a prediction. A state's shares are as the DFT code divides it among the atoms, and another division would give other shares.", "zero_of_the_shifts": "The blank only adds HfO₂ to HfO₂, which should shift nothing, yet its vacuum step lies 0.26 ± 0.05 V from that of the stack with no layer, for an unknown cause. So the zero of these shifts is unsure by about that much, and those from the blank were mostly more negative than the measured ones.", "threshold_shift_of_all_cells_V": {"mean": -0.804, "standard_error": 0.086, "cells": 128, "mean_from_the_stack_with_no_layer": -0.54}, "r2SCAN": {"vacuum_step_hafnia_less_silica_eV": -1.112, "slab_gap_eV": 2.774, "highest_filled_state_shares": {"O": 0.96, "Si": 0.0, "Hf": 0.03, "W": 0.0, "Ba": 0.01}, "lowest_empty_state_shares": {"O": 0.4, "Si": 0.0, "Hf": 0.03, "W": 0.57, "Ba": 0.0}, "threshold_shift_V": -0.306, "largest_force_left_eV_per_angstrom": 0.36, "dopants": {"Ba": {"effective_coordination_number": 5.94, "oxygen_bond_angstrom": 2.72, "share_of_its_oxygens_on_Si": 0.43, "share_of_its_oxygens_on_Hf": 0.57}, "W": {"effective_coordination_number": 4.33, "oxygen_bond_angstrom": 1.836, "share_of_its_oxygens_on_Si": 0.17, "share_of_its_oxygens_on_Hf": 0.44}}, "Si_O_Si_bridges": 42, "oxygens_on_one_Si": 12, "O_O_bonds": 0}, "structure_from_the_learned_potentials": {"cell_angstrom": [10.5, 10.5, 30.0], "elements": "O O O O O O Si O O O O O Si Si O O Si O O Si O O Si Si O O O Si O Si Si O O O O O Si O O O Si O O Si Si Si O Si Si Si Si Si O O Si Si O O O O O Si O O Si O O O O O O O Hf O Hf Hf O Hf Hf Hf O Hf O O O O O O O Hf Hf O Hf Hf O O O O Hf O O O Hf O O O O Hf O O O O O Hf O O O Hf Hf Hf O Hf O O O Hf Hf O O O O O O O O O O Hf Hf O O O Hf O W O Ba O O W O O O O Ba O O O O O Ba W Ba O W O O O", "tags": "110111010000111101000011111101010110011010100010111110011111100110000001211121212222122121212111212211212112111221112111122221221122122221211122111111111111111111111111", "positions_angstrom": [[6.396, 3.77, 11.027], [2.138, 9.854, 13.058], [5.738, 10.232, 6.22], [2.98, 5.682, 13.134], [8.258, 2.638, 12.18], [1.16, 10.434, 15.348], [6.43, 6.566, 7.448], [0.67, 6.905, 12.287], [1.25, 0.537, 7.333], [0.655, 1.933, 5.213], [3.642, 8.702, 6.658], [6.142, 5.999, 8.97], [5.114, 2.779, 11.324], [5.007, 6.641, 9.941], [10.066, 1.299, 8.994], [4.046, 9.305, 17.734], [0.728, 7.141, 7.849], [2.237, 1.849, 9.379], [9.621, 7.134, 5.302], [8.644, 1.46, 8.187], [10.139, 5.967, 7.607], [3.02, 0.403, 5.54], [3.04, 4.884, 11.703], [9.605, 1.774, 12.488], [6.116, 7.061, 13.671], [4.814, 2.09, 9.894], [7.617, 8.808, 12.42], [0.007, 4.193, 11.596], [0.461, 9.756, 5.107], [6.092, 8.111, 12.471], [0.999, 1.764, 8.37], [4.034, 5.62, 10.696], [2.16, 6.698, 7.197], [0.886, 7.2, 9.455], [9.192, 4.395, 10.6], [4.944, 6.432, 6.734], [1.363, 0.512, 5.717], [7.868, 2.43, 9.306], [4.67, 9.035, 12.673], [7.773, 0.113, 7.961], [3.65, 1.043, 9.512], [8.379, 9.39, 5.791], [1.727, 5.341, 16.049], [7.14, 9.61, 6.848], [4.124, 10.233, 6.598], [3.674, 7.267, 7.369], [5.371, 1.688, 12.501], [10.28, 2.947, 6.198], [0.894, 7.772, 10.957], [9.173, 9.294, 12.258], [3.246, 9.44, 11.915], [7.936, 3.305, 10.689], [10.096, 4.794, 13.076], [0.056, 8.493, 7.254], [9.87, 8.713, 5.801], [1.104, 9.262, 14.203], [0.254, 2.57, 11.665], [2.436, 8.302, 11.106], [3.762, 3.466, 11.896], [10.054, 8.714, 11.029], [10.022, 9.149, 13.679], [9.252, 5.818, 6.25], [8.962, 2.128, 6.736], [5.837, 7.554, 10.97], [8.812, 3.48, 17.452], [9.746, 4.379, 5.606], [3.961, 7.389, 8.964], [6.796, 8.162, 7.511], [7.65, 5.815, 6.656], [4.055, 0.388, 8.091], [0.745, 3.134, 7.513], [3.532, 0.06, 10.791], [5.156, 6.7, 23.362], [8.147, 4.94, 17.72], [6.822, 0.541, 20.455], [1.185, 5.876, 13.905], [5.155, 2.816, 24.836], [4.993, 5.594, 19.155], [3.405, 4.112, 24.466], [7.026, 7.732, 20.733], [1.656, 2.817, 24.838], [6.907, 9.363, 24.463], [10.406, 0.333, 23.077], [6.905, 2.862, 22.881], [5.253, 1.377, 21.333], [5.158, 8.068, 24.834], [5.155, 0.008, 24.888], [6.52, 0.297, 18.394], [3.404, 2.861, 22.881], [5.615, 2.34, 17.904], [3.406, 9.362, 24.463], [10.207, 7.716, 19.398], [6.903, 4.112, 24.466], [10.316, 2.404, 20.589], [8.204, 9.491, 20.922], [1.267, 4.07, 20.7], [3.406, 0.334, 23.074], [5.472, 7.118, 17.83], [8.654, 6.698, 23.364], [10.409, 8.113, 22.877], [1.878, 9.301, 20.424], [7.566, 8.131, 18.701], [10.406, 9.36, 24.465], [1.698, 1.65, 21.196], [3.407, 5.585, 23.076], [0.204, 5.519, 18.438], [9.103, 4.2, 20.775], [1.655, 6.698, 23.361], [8.492, 1.672, 21.295], [7.704, 2.427, 16.993], [10.251, 1.633, 13.989], [8.656, 8.067, 24.834], [8.655, 0.009, 24.893], [7.09, 3.884, 20.958], [1.591, 7.789, 14.695], [1.61, 6.768, 21.319], [10.407, 2.86, 22.884], [8.906, 6.806, 17.977], [10.297, 9.204, 20.715], [3.203, 2.971, 20.642], [10.301, 0.435, 19.758], [5.157, 1.449, 23.363], [3.407, 8.111, 22.879], [1.655, 5.258, 24.889], [5.155, 5.258, 24.89], [0.046, 5.713, 20.576], [1.656, 1.448, 23.365], [8.657, 2.818, 24.838], [9.083, 7.307, 16.189], [6.877, 2.562, 19.554], [8.652, 5.258, 24.892], [6.904, 5.584, 23.076], [3.295, 6.614, 19.26], [6.909, 8.113, 22.878], [1.655, 8.067, 24.832], [6.908, 0.336, 23.075], [1.657, 0.008, 24.891], [3.216, 7.887, 20.731], [10.405, 4.112, 24.467], [5.113, 6.987, 21.261], [6.888, 5.699, 19.994], [8.826, 6.795, 21.321], [8.658, 1.45, 23.366], [10.403, 5.585, 23.078], [5.439, 1.911, 14.407], [9.166, 0.356, 11.928], [7.896, 5.352, 14.619], [4.86, 4.17, 20.692], [2.299, 3.822, 18.449], [1.579, 1.965, 14.686], [5.142, 4.238, 17.736], [6.952, 1.048, 14.489], [5.825, 3.603, 14.505], [10.032, 2.954, 18.494], [8.599, 10.418, 16.069], [9.909, 3.905, 16.25], [1.504, 4.706, 11.139], [5.617, 9.193, 20.077], [6.359, 9.136, 16.303], [3.971, 1.948, 19.069], [2.069, 0.349, 18.278], [1.037, 4.285, 17.329], [4.234, 7.257, 15.424], [1.578, 3.616, 14.1], [5.78, 8.988, 17.976], [1.574, 2.403, 16.425], [3.256, 1.574, 14.22], [4.908, 1.57, 16.155]]}, "structure_after_r2SCAN": {"cell_angstrom": [10.5, 10.5, 30.0], "elements": "O O O O O O Si O O O O O Si Si O O Si O O Si O O Si Si O O O Si O Si Si O O O O O Si O O O Si O O Si Si Si O Si Si Si Si Si O O Si Si O O O O O Si O O Si O O O O O O O Hf O Hf Hf O Hf Hf Hf O Hf O O O O O O O Hf Hf O Hf Hf O O O O Hf O O O Hf O O O O Hf O O O O O Hf O O O Hf Hf Hf O Hf O O O Hf Hf O O O O O O O O O O Hf Hf O O O Hf O W O Ba O O W O O O O Ba O O O O O Ba W Ba O W O O O", "tags": "110111010000111101000011111101010110011010100010111110011111100110000001211121212222122121212111212211212112111221112111122221221122122221211122111111111111111111111111", "positions_angstrom": [[6.496, 3.865, 10.947], [2.097, 10.054, 12.889], [5.738, 10.232, 6.22], [2.9, 5.677, 13.162], [8.378, 2.719, 12.103], [1.258, 10.378, 15.248], [6.43, 6.566, 7.448], [0.626, 6.905, 12.231], [1.25, 0.537, 7.333], [0.655, 1.933, 5.213], [3.642, 8.702, 6.658], [6.142, 5.999, 8.97], [5.201, 2.867, 11.167], [5.039, 6.702, 9.935], [10.066, 1.28, 8.978], [4.613, 9.115, 16.966], [0.728, 7.141, 7.849], [2.232, 1.853, 9.371], [9.621, 7.134, 5.302], [8.644, 1.46, 8.187], [10.139, 5.967, 7.607], [3.02, 0.403, 5.54], [3.1, 4.934, 11.749], [9.707, 1.773, 12.31], [6.138, 6.962, 13.4], [4.785, 2.262, 9.727], [7.65, 8.839, 12.351], [0.14, 4.194, 11.442], [0.461, 9.756, 5.107], [6.126, 8.164, 12.356], [0.999, 1.764, 8.37], [4.145, 5.74, 10.828], [2.16, 6.698, 7.197], [0.926, 7.204, 9.439], [9.292, 4.437, 10.472], [4.944, 6.432, 6.734], [1.363, 0.512, 5.717], [7.886, 2.457, 9.268], [4.687, 9.076, 12.636], [7.773, 0.113, 7.961], [3.677, 1.117, 9.468], [8.379, 9.39, 5.791], [2.204, 5.152, 15.785], [7.14, 9.61, 6.848], [4.124, 10.233, 6.598], [3.674, 7.267, 7.369], [5.569, 1.625, 12.148], [10.28, 2.947, 6.198], [0.91, 7.786, 10.932], [9.192, 9.332, 12.166], [3.286, 9.514, 11.849], [8.028, 3.371, 10.61], [10.214, 4.705, 12.935], [0.056, 8.493, 7.254], [9.87, 8.713, 5.801], [1.181, 9.278, 14.045], [0.321, 2.557, 11.426], [2.448, 8.344, 11.118], [3.908, 3.531, 11.88], [10.089, 8.747, 10.954], [10.084, 9.18, 13.571], [9.252, 5.818, 6.25], [8.962, 2.128, 6.736], [5.874, 7.76, 10.806], [9.207, 3.44, 16.975], [9.746, 4.379, 5.606], [3.961, 7.389, 8.964], [6.796, 8.162, 7.511], [7.65, 5.815, 6.656], [4.055, 0.388, 8.091], [0.745, 3.134, 7.513], [3.632, 0.114, 10.731], [5.545, 6.432, 22.791], [8.598, 4.916, 17.295], [7.252, 0.3, 19.891], [1.004, 5.967, 13.953], [5.545, 2.548, 24.264], [5.375, 5.406, 18.633], [3.795, 3.844, 23.894], [7.461, 7.488, 20.119], [2.045, 2.549, 24.266], [7.296, 9.096, 23.892], [10.795, 0.066, 22.506], [7.295, 2.595, 22.31], [5.656, 1.08, 20.766], [5.548, 7.801, 24.262], [5.545, -0.259, 24.316], [7.038, 0.101, 17.808], [3.793, 2.594, 22.309], [5.997, 2.178, 17.411], [3.795, 9.095, 23.892], [10.709, 7.606, 18.724], [7.293, 3.845, 23.894], [10.695, 2.137, 20.054], [8.637, 9.227, 20.338], [1.598, 3.806, 20.258], [3.795, 0.067, 22.502], [5.962, 6.908, 17.342], [9.043, 6.431, 22.792], [10.799, 7.845, 22.305], [2.312, 9.076, 19.9], [8.15, 7.85, 18.037], [10.796, 9.092, 23.893], [2.098, 1.378, 20.626], [3.796, 5.317, 22.505], [0.601, 5.278, 18.014], [9.446, 3.928, 20.297], [2.045, 6.431, 22.79], [8.918, 1.357, 20.74], [8.025, 2.497, 16.464], [10.439, 1.536, 13.75], [9.046, 7.8, 24.263], [9.045, -0.258, 24.321], [7.425, 3.679, 20.439], [1.82, 7.875, 14.476], [1.997, 6.497, 20.744], [10.796, 2.592, 22.312], [9.578, 6.661, 17.304], [10.717, 8.995, 20.124], [3.571, 2.726, 20.083], [10.714, 0.2, 19.136], [5.546, 1.182, 22.791], [3.796, 7.844, 22.307], [2.045, 4.99, 24.317], [5.545, 4.991, 24.318], [0.398, 5.408, 20.099], [2.045, 1.181, 22.793], [9.046, 2.55, 24.266], [10.013, 6.605, 15.384], [7.267, 2.335, 19.043], [9.042, 4.991, 24.32], [7.294, 5.317, 22.504], [3.675, 6.438, 18.617], [7.299, 7.846, 22.306], [2.045, 7.799, 24.261], [7.298, 0.069, 22.504], [2.046, -0.26, 24.319], [3.568, 7.609, 20.176], [10.794, 3.845, 23.896], [5.489, 6.775, 20.652], [7.259, 5.456, 19.491], [9.248, 6.58, 20.728], [9.047, 1.182, 22.795], [10.793, 5.317, 22.506], [5.686, 1.706, 14.055], [9.153, 0.384, 11.778], [7.878, 5.126, 14.132], [5.22, 3.942, 20.157], [2.703, 3.564, 18.142], [1.861, 1.773, 14.306], [5.491, 4.058, 17.211], [7.243, 0.928, 14.089], [5.966, 3.409, 14.237], [10.344, 2.755, 18.013], [8.998, 10.66, 15.89], [10.352, 3.793, 15.826], [1.632, 4.717, 11.019], [6.138, 8.95, 19.418], [7.081, 8.872, 15.746], [4.39, 1.699, 18.546], [2.58, 0.057, 17.732], [1.492, 4.001, 16.932], [4.267, 6.922, 15.166], [1.785, 3.394, 13.758], [6.322, 8.762, 17.338], [1.973, 2.24, 16.064], [3.564, 1.403, 13.917], [5.22, 1.245, 15.794]]}, "run_times": ["melt and quench of 2 cells with the learned potential PET-MAD, 64 runs (168 atoms): 2,217 to 6,016 s each on 4 vCPUs (AMD EPYC, Intel Xeon).", "r²SCAN relaxation, 128 runs (168 atoms): 144 to 1,282 s each on 16 vCPUs (AMD EPYC, Intel Xeon).", "HSE06 single point, 4 runs (168 atoms): 447 to 1,241 s each on 16 vCPUs (AMD EPYC, Intel Xeon)."]}